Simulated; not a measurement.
{"series": "on amorphous SiO₂ with 4.1 OH per nm²: MoCl₅ loses one Cl after another, the first as it arrives from the gas", "what_changes": "the number of ligands already lost", "about": "These values are gathered from the members' own records, and the series may have further members that aren't given here. A pair of members is compared in the methods that have both. The methods disagree on it if two put it in opposite orders, each by more than any stated margin, and it's otherwise too close to tell if one is within that margin. Signs are counted likewise. A percentage is null where the mean size is within the margin. Agreement between methods doesn't show that they're right.", "quantities": [{"quantity": "the barrier from the lowest earlier minimum on the surface to the saddle, in eV", "methods_and_checks": ["Plane-wave PAW DFT on slabs in the DFT code, with no zero-point terms. A learned potential proposed the structures, r²SCAN+rVV10 converged them, and any other method is a single point on those. This sort of step missed our check against measurements. Against 4 measured apparent activation energies, of silanes with silica's OH and of water with Al–CH₃, with zero-point terms added, r²SCAN+rVV10 was off by 0.27 eV on average (31% of their mean size), and too low in 2. On the same structures the error was 0.26 eV (30%) in HSE06-D3(BJ), 0.28 eV (33%) in rev-vdW-DF2, 0.48 eV (56%) in RPBE. Of 5 differences over 0.3 eV between those cases, r²SCAN+rVV10 had the right sign in 3, and was off by 0.45 eV (55%) on average. One reference was measured in supercritical CO₂, and one is our slope through two measured rates. No barrier of a metal precursor, or on a nitride, was checked. As a rough test of energies, one molecule's ligand exchanges in r²SCAN+rVV10 released this share of a whole cycle's measured heat, which includes the film's condensation: 72% for Al₂O₃. RPBE has no dispersion term, so can put a state that dispersion binds, as it does a large adsorbed molecule, far too high. The methods' agreement is therefore also counted without it. A value “on a cluster” is a hybrid's on the slab, corrected to the named method on a cluster that is cut from it, and so isn't independent of that hybrid's."], "members": [{"member": "1", "note": "Its own record lists a doubt. Its first exchange was kept to paired silanols, and so may be at another site than that exchange's own record has. Its path starts with a bond already parted, so its barrier may be only a later part's. It lies at whichever site of one amorphous patch its own search chose, so a difference from another member can be that of their sites.", "r²SCAN+rVV10": 0.55, "CCSD(T) on a cluster": 0.69, "HSE06-D3(BJ)": 0.61, "rev-vdW-DF2": 0.53, "RPBE": 0.71, "ωB97M-V on a cluster": 0.67}, {"member": "2", "note": "Its first exchange was kept to paired silanols, and so may be at another site than that exchange's own record has. It lies at whichever site of one amorphous patch its own search chose, so a difference from another member can be that of their sites.", "r²SCAN+rVV10": 0.8, "CCSD(T) on a cluster": 0.97, "HSE06-D3(BJ)": 1.01, "rev-vdW-DF2": 0.73, "RPBE": 0.94, "ωB97M-V on a cluster": 1.03}], "agreement": {"margin": 0.03, "all methods but CCSD(T) on a cluster and RPBE and ωB97M-V on a cluster": {"on_each_member's_sign": {"agree": 2, "disagree": 0}, "on_each_pair's_order": {"agree": 1, "disagree": 0}}, "all methods": {"on_each_member's_sign": {"agree": 2, "disagree": 0}, "on_each_pair's_order": {"agree": 1, "disagree": 0}}, "HSE06-D3(BJ) against r²SCAN+rVV10": {"on_each_member's_sign": {"agree": 2, "disagree": 0}, "on_each_pair's_order": {"agree": 1, "disagree": 0}, "mean_difference": 0.135, "mean_absolute_difference_as_percent_of_the_mean_size": 20.0, "mean_absolute_difference_in_changes_between_members_as_percent_of_their_mean_size": 60.0}, "rev-vdW-DF2 against r²SCAN+rVV10": {"on_each_member's_sign": {"agree": 2, "disagree": 0}, "on_each_pair's_order": {"agree": 1, "disagree": 0}, "mean_difference": -0.045, "mean_absolute_difference_as_percent_of_the_mean_size": 6.7, "mean_absolute_difference_in_changes_between_members_as_percent_of_their_mean_size": 20.0}, "CCSD(T) on a cluster against r²SCAN+rVV10": {"on_each_member's_sign": {"agree": 2, "disagree": 0}, "on_each_pair's_order": {"agree": 1, "disagree": 0}, "mean_difference": 0.155, "mean_absolute_difference_as_percent_of_the_mean_size": 23.0, "mean_absolute_difference_in_changes_between_members_as_percent_of_their_mean_size": 12.0}, "RPBE against r²SCAN+rVV10": {"on_each_member's_sign": {"agree": 2, "disagree": 0}, "on_each_pair's_order": {"agree": 1, "disagree": 0}, "mean_difference": 0.15, "mean_absolute_difference_as_percent_of_the_mean_size": 22.2, "mean_absolute_difference_in_changes_between_members_as_percent_of_their_mean_size": 8.0}, "ωB97M-V on a cluster against r²SCAN+rVV10": {"on_each_member's_sign": {"agree": 2, "disagree": 0}, "on_each_pair's_order": {"agree": 1, "disagree": 0}, "mean_difference": 0.175, "mean_absolute_difference_as_percent_of_the_mean_size": 25.9, "mean_absolute_difference_in_changes_between_members_as_percent_of_their_mean_size": 44.0}}}, {"quantity": "the largest rise on the whole way from the reactants to the products, any desorption included, in eV", "methods_and_checks": ["Plane-wave PAW DFT on slabs in the DFT code, with no zero-point terms. A learned potential proposed the structures, r²SCAN+rVV10 converged them, and any other method is a single point on those. This sort of step missed our check against measurements. Against 4 measured apparent activation energies, of silanes with silica's OH and of water with Al–CH₃, with zero-point terms added, r²SCAN+rVV10 was off by 0.27 eV on average (31% of their mean size), and too low in 2. On the same structures the error was 0.26 eV (30%) in HSE06-D3(BJ), 0.28 eV (33%) in rev-vdW-DF2, 0.48 eV (56%) in RPBE. Of 5 differences over 0.3 eV between those cases, r²SCAN+rVV10 had the right sign in 3, and was off by 0.45 eV (55%) on average. One reference was measured in supercritical CO₂, and one is our slope through two measured rates. No barrier of a metal precursor, or on a nitride, was checked. As a rough test of energies, one molecule's ligand exchanges in r²SCAN+rVV10 released this share of a whole cycle's measured heat, which includes the film's condensation: 72% for Al₂O₃. RPBE has no dispersion term, so can put a state that dispersion binds, as it does a large adsorbed molecule, far too high. The methods' agreement is therefore also counted without it. A value “on a cluster” is a hybrid's on the slab, corrected to the named method on a cluster that is cut from it, and so isn't independent of that hybrid's."], "members": [{"member": "1", "note": "Its own record lists a doubt. Its first exchange was kept to paired silanols, and so may be at another site than that exchange's own record has. Its path starts with a bond already parted, so its barrier may be only a later part's. It lies at whichever site of one amorphous patch its own search chose, so a difference from another member can be that of their sites.", "r²SCAN+rVV10": 0.97, "CCSD(T) on a cluster": 0.84, "HSE06-D3(BJ)": 0.85, "rev-vdW-DF2": 0.89, "RPBE": 0.71, "ωB97M-V on a cluster": 0.84}, {"member": "2", "note": "Its first exchange was kept to paired silanols, and so may be at another site than that exchange's own record has. It lies at whichever site of one amorphous patch its own search chose, so a difference from another member can be that of their sites.", "r²SCAN+rVV10": 1.07, "CCSD(T) on a cluster": 0.97, "HSE06-D3(BJ)": 1.05, "rev-vdW-DF2": 0.91, "RPBE": 0.94, "ωB97M-V on a cluster": 1.03}], "agreement": {"margin": 0.03, "all methods but CCSD(T) on a cluster and RPBE and ωB97M-V on a cluster": {"on_each_member's_sign": {"agree": 2, "disagree": 0}, "on_each_pair's_order": {"agree": 0, "disagree": 0, "too_close_to_tell": 1}}, "all methods": {"on_each_member's_sign": {"agree": 2, "disagree": 0}, "on_each_pair's_order": {"agree": 0, "disagree": 0, "too_close_to_tell": 1}}, "HSE06-D3(BJ) against r²SCAN+rVV10": {"on_each_member's_sign": {"agree": 2, "disagree": 0}, "on_each_pair's_order": {"agree": 1, "disagree": 0}, "mean_difference": -0.07, "mean_absolute_difference_as_percent_of_the_mean_size": 6.9, "mean_absolute_difference_in_changes_between_members_as_percent_of_their_mean_size": 100.0}, "rev-vdW-DF2 against r²SCAN+rVV10": {"on_each_member's_sign": {"agree": 2, "disagree": 0}, "on_each_pair's_order": {"agree": 0, "disagree": 0, "too_close_to_tell": 1}, "mean_difference": -0.12, "mean_absolute_difference_as_percent_of_the_mean_size": 11.8, "mean_absolute_difference_in_changes_between_members_as_percent_of_their_mean_size": 80.0}, "CCSD(T) on a cluster against r²SCAN+rVV10": {"on_each_member's_sign": {"agree": 2, "disagree": 0}, "on_each_pair's_order": {"agree": 1, "disagree": 0}, "mean_difference": -0.115, "mean_absolute_difference_as_percent_of_the_mean_size": 11.3, "mean_absolute_difference_in_changes_between_members_as_percent_of_their_mean_size": 30.0}, "RPBE against r²SCAN+rVV10": {"on_each_member's_sign": {"agree": 2, "disagree": 0}, "on_each_pair's_order": {"agree": 1, "disagree": 0}, "mean_difference": -0.195, "mean_absolute_difference_as_percent_of_the_mean_size": 19.1, "mean_absolute_difference_in_changes_between_members_as_percent_of_their_mean_size": 130.0}, "ωB97M-V on a cluster against r²SCAN+rVV10": {"on_each_member's_sign": {"agree": 2, "disagree": 0}, "on_each_pair's_order": {"agree": 1, "disagree": 0}, "mean_difference": -0.085, "mean_absolute_difference_as_percent_of_the_mean_size": 8.3, "mean_absolute_difference_in_changes_between_members_as_percent_of_their_mean_size": 90.0}}}, {"quantity": "the reaction energy, in eV", "methods_and_checks": ["Plane-wave PAW DFT on slabs in the DFT code, with no zero-point terms. A learned potential proposed the structures, r²SCAN+rVV10 converged them, and any other method is a single point on those. This sort of step missed our check against measurements. Against 4 measured apparent activation energies, of silanes with silica's OH and of water with Al–CH₃, with zero-point terms added, r²SCAN+rVV10 was off by 0.27 eV on average (31% of their mean size), and too low in 2. On the same structures the error was 0.26 eV (30%) in HSE06-D3(BJ), 0.28 eV (33%) in rev-vdW-DF2, 0.48 eV (56%) in RPBE. Of 5 differences over 0.3 eV between those cases, r²SCAN+rVV10 had the right sign in 3, and was off by 0.45 eV (55%) on average. One reference was measured in supercritical CO₂, and one is our slope through two measured rates. No barrier of a metal precursor, or on a nitride, was checked. As a rough test of energies, one molecule's ligand exchanges in r²SCAN+rVV10 released this share of a whole cycle's measured heat, which includes the film's condensation: 72% for Al₂O₃. RPBE has no dispersion term, so can put a state that dispersion binds, as it does a large adsorbed molecule, far too high. The methods' agreement is therefore also counted without it. A value “on a cluster” is a hybrid's on the slab, corrected to the named method on a cluster that is cut from it, and so isn't independent of that hybrid's."], "members": [{"member": "1", "note": "Its own record lists a doubt. Its first exchange was kept to paired silanols, and so may be at another site than that exchange's own record has. Its path starts with a bond already parted, so its barrier may be only a later part's. It lies at whichever site of one amorphous patch its own search chose, so a difference from another member can be that of their sites.", "r²SCAN+rVV10": 0.97, "CCSD(T) on a cluster": 0.84, "HSE06-D3(BJ)": 0.85, "rev-vdW-DF2": 0.89, "RPBE": 0.47, "ωB97M-V on a cluster": 0.84}, {"member": "2", "note": "Its first exchange was kept to paired silanols, and so may be at another site than that exchange's own record has. It lies at whichever site of one amorphous patch its own search chose, so a difference from another member can be that of their sites.", "r²SCAN+rVV10": 1.07, "CCSD(T) on a cluster": 0.95, "HSE06-D3(BJ)": 1.05, "rev-vdW-DF2": 0.91, "RPBE": 0.43, "ωB97M-V on a cluster": 1.03}], "agreement": {"margin": 0.03, "all methods but CCSD(T) on a cluster and RPBE and ωB97M-V on a cluster": {"on_each_member's_sign": {"agree": 2, "disagree": 0}, "on_each_pair's_order": {"agree": 0, "disagree": 0, "too_close_to_tell": 1}}, "all methods": {"on_each_member's_sign": {"agree": 2, "disagree": 0}, "on_each_pair's_order": {"agree": 0, "disagree": 1}}, "HSE06-D3(BJ) against r²SCAN+rVV10": {"on_each_member's_sign": {"agree": 2, "disagree": 0}, "on_each_pair's_order": {"agree": 1, "disagree": 0}, "mean_difference": -0.07, "mean_absolute_difference_as_percent_of_the_mean_size": 6.9, "mean_absolute_difference_in_changes_between_members_as_percent_of_their_mean_size": 100.0}, "rev-vdW-DF2 against r²SCAN+rVV10": {"on_each_member's_sign": {"agree": 2, "disagree": 0}, "on_each_pair's_order": {"agree": 0, "disagree": 0, "too_close_to_tell": 1}, "mean_difference": -0.12, "mean_absolute_difference_as_percent_of_the_mean_size": 11.8, "mean_absolute_difference_in_changes_between_members_as_percent_of_their_mean_size": 80.0}, "CCSD(T) on a cluster against r²SCAN+rVV10": {"on_each_member's_sign": {"agree": 2, "disagree": 0}, "on_each_pair's_order": {"agree": 1, "disagree": 0}, "mean_difference": -0.125, "mean_absolute_difference_as_percent_of_the_mean_size": 12.3, "mean_absolute_difference_in_changes_between_members_as_percent_of_their_mean_size": 10.0}, "RPBE against r²SCAN+rVV10": {"on_each_member's_sign": {"agree": 2, "disagree": 0}, "on_each_pair's_order": {"agree": 0, "disagree": 1}, "mean_difference": -0.57, "mean_absolute_difference_as_percent_of_the_mean_size": 55.9, "mean_absolute_difference_in_changes_between_members_as_percent_of_their_mean_size": 140.0}, "ωB97M-V on a cluster against r²SCAN+rVV10": {"on_each_member's_sign": {"agree": 2, "disagree": 0}, "on_each_pair's_order": {"agree": 1, "disagree": 0}, "mean_difference": -0.085, "mean_absolute_difference_as_percent_of_the_mean_size": 8.3, "mean_absolute_difference_in_changes_between_members_as_percent_of_their_mean_size": 90.0}}}]}